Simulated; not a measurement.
{"formula": "MnGa2S4", "space_group": "C2/c", "property": "magnetic ordering temperature, exchange couplings and magnons", "method": {"name": "r²SCAN fit to collinear orders' energies, with a classical Monte Carlo", "program": "The DFT code and UppASD 6.0.2", "known_error": "On insulators in our tests, it came within a quarter of the measured ordering temperature for 8 of 17, and was mostly too high."}, "notes": ["The couplings are from the energies of collinear orders, with the relaxed crystal held. 21 runs were made, in cells of up to 84 atoms. The k-meshes have 8 to 12 points.", "The magnons are from linear spin-wave theory without anisotropy.", "The Curie–Weiss temperature is much rougher than an ordering temperature, and can have the wrong sign where couplings compete.", "A coupling's neighbours are the number of such pairs that an atom of its first site has, on average.", "With the same couplings, quantum spins S would have mean-field and Curie–Weiss temperatures (S + 1)/S times as large as these classical ones.", "For Cr, Mn, Fe and Ni, r²SCAN's couplings are about 1.2 to 2.2 times too strong (judging by Alaei et al., arXiv:2504.15764). Classical spins order too low, which partly hides that in the temperature.", "An element's sites are numbered as they come in the structure.", "The remaining notes are on the crystal's structure and ground state.", "A real form can lie above another if it is made at high pressure or temperature. DFT can also misrank two forms, as r²SCAN puts rutile above anatase, and hcp Co above bcc.", "r²SCAN can choose the wrong magnetic order, or give one to a crystal that really has none."], "caution": "Some of these results are doubtful; see the notes after them.", "values": {"neel_temperature_K": 32, "mean_field_temperature_K": 51, "curie_weiss_temperature_K": -77, "model_keeps_the_order": true, "magnon_bandwidth_meV": 7.3, "fastest_magnon_speed_km_per_s": 2.7, "slowest_magnon_speed_km_per_s": 1.6, "mean_spins_with_what_they_induce_μB": {"Mn1": 5.0, "Mn2": 5.0, "Mn3": 5.0}, "chief_couplings": [{"pair": "Mn1–Mn3", "distance_Å": 3.74, "neighbours": 2, "spins": "parallel", "J_meV": -0.88}, {"pair": "Mn1–Mn3", "distance_Å": 3.93, "neighbours": 1, "spins": "opposed", "J_meV": -4.45}, {"pair": "Mn1–Mn3", "distance_Å": 7.51, "neighbours": 2, "spins": "opposed", "J_meV": -1.22}, {"pair": "Mn2–Mn3", "distance_Å": 3.77, "neighbours": 2, "spins": "opposed", "J_meV": -2.52}, {"pair": "Mn2–Mn3", "distance_Å": 7.29, "neighbours": 2, "spins": "opposed", "J_meV": -3.35}, {"pair": "Mn1–Mn2", "distance_Å": 3.93, "neighbours": 1, "spins": "opposed", "J_meV": -2.69}, {"pair": "Mn1–Mn2", "distance_Å": 6.74, "neighbours": 2, "spins": "parallel", "J_meV": -0.61}, {"pair": "Mn1–Mn2", "distance_Å": 7.51, "neighbours": 2, "spins": "opposed", "J_meV": -0.77}, {"pair": "Mn2–Mn2", "distance_Å": 6.37, "neighbours": 2, "spins": "parallel", "J_meV": -1.34}, {"pair": "Mn3–Mn3", "distance_Å": 6.4, "neighbours": 2, "spins": "parallel", "J_meV": -1.22}, {"pair": "Mn3–Mn3", "distance_Å": 6.68, "neighbours": 2, "spins": "opposed", "J_meV": -1.33}]}, "measured": ["Measured: Curie-Weiss temperature -50 K (alpha, monoclinic).", "Measured: Néel temperature 23.5 K (alpha, monoclinic)."], "structure": {"cell": {"a": 12.857, "b": 22.582, "c": 6.398, "beta": 108.42}, "sites": [["Mn", "4e", 0, 0.0442, 0.25], ["Mn", "4e", 0, 0.2184, 0.25], ["Mn", "4e", 0, 0.8703, 0.25], ["Ga", "8f", 0.186, 0.2992, 0.8545], ["Ga", "8f", 0.2101, 0.3744, 0.3834], ["Ga", "8f", 0.2145, 0.4596, 0.8849], ["S", "8f", 0.106, 0.0441, 0.9803], ["S", "8f", 0.1077, 0.1325, 0.4813], ["S", "8f", 0.117, 0.3014, 0.4882], ["S", "8f", 0.1293, 0.3819, 1.0024], ["S", "8f", 0.1278, 0.2165, 0.9965], ["S", "8f", 0.138, 0.4592, 0.5021]], "relaxed_in": "r²SCAN", "starting_structure": "a measured one from the Crystallography Open Database"}, "ground_state": {"method": "r²SCAN", "program": "dft", "energy_above_hull_meV_per_atom": 14, "magnetic_order": "antiferromagnetic"}, "notes_on_the_results": {"notes": ["They are fitted to E = −Σ J e·e over pairs of unit vectors, so a positive J favours parallel spins. There are 14 couplings, out to 7.5 Å, which take in those of longer bonds. Of the couplings, 3 are too small to tell from none, and taken as none. The fit misses the energies by 0.49 meV per spin, where those energies span 17 meV per spin. So large a misfit could hide weak couplings that matter, so the results are rough.", "All of one atom's couplings add up to: Mn1 +8.14, Mn2 +12.1, Mn3 +17.1 meV. In such a sum each counts as positive where it favours this order. In the model, parallel spins lie 16 meV per spin above this order, with the structure held.", "In the model this order is stable against every small turn, so no spiral, canting or other order lies lower.", "The remaining notes are on the crystal's structure and ground state.", "The crystal lies 14 meV per atom above another structure of this formula, one from the Materials Project in space group I-4.", "Without a U, the gap in r²SCAN of a compound with moments on an open d shell can be several times too narrow."]}, "run_times": {"this_property": ["r²SCAN single point, 21 runs (spin-polarised): from 14 s (42 atoms, 12 k-points) to 89 s (84 atoms, 8 k-points) on 16 vCPUs (AMD EPYC), summing to 13 min.", "UppASD, classical Heisenberg Monte Carlo temperature scan with the model's ground state and spin waves (12 spins and 68 couplings per cell, supercells of some thousands of spins): 24 s on 16 vCPUs (AMD EPYC).", "Together these used 3.5 vCPU-hours."]}}